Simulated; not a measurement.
{"formula": "InIrSe3", "space_group": "C2/m", "property": "relaxed structure and formation energy", "method": {"name": "r²SCAN", "program": "dft", "known_error": "On compounds other than oxides and halides in our tests, it missed measured formation enthalpies by 0.06 eV per atom and volumes by 1.6% on average. Its competing phases and elements may have used any of our builds. Put on one zero, their energies agreed within 0.13 meV per atom in nine of ten, but about one magnetic run in fifty ended in another state."}, "notes": ["A learned potential took the relaxation's first steps, and DFT finished it. No distortion of lower symmetry was looked for, except any that an order of spins or orbitals brings, so the crystal may be unstable against one.", "The values with spin–orbit coupling rest on a further run, with no atom moved. All the others leave it out.", "The hull is built from a list of measured and predicted phases of these elements, in the same method. Most of those were relaxed by a learned potential and then loosely by DFT, which in a few left the potential's cell as it was.", "In our tests the cohesive energies of 22 transition metals missed by 0.4 eV per atom on average, and a compound carries its elements' errors in proportion.", "A label such as Se1 counts that element's sites, in the structure's order.", "Our list of phases has no other structure of this formula, so none was compared."], "caution": "Some of these results are doubtful; see the notes after them.", "values": {"formation_energy_eV_per_atom": -0.494, "energy_above_hull_meV_per_atom": 39, "cohesive_energy_eV_per_atom": 3.92, "band_gap_eV": 0.62, "gap_is_direct": false, "least_direct_gap_eV": 0.95, "density_g_per_cm3": 7.79, "volume_Å3_per_atom": 23.19, "magnetic_order": "none", "formation_energy_with_spin_orbit_eV_per_atom": -0.493, "band_gap_with_spin_orbit_eV": 0.64, "least_direct_gap_with_spin_orbit_eV": 0.98, "dimensions_of_bonding": 3, "is_polar": false, "nearest_neighbours_Å": {"Ir–Se": 2.47, "In–Se": 2.59}, "neighbours": {"In": "4 Se (2 at 2.59, 1 at 2.65 and 1 at 2.81 Å) [InSe₄, with angles of 95, 101, 115 and 123°]", "Ir": "6 Se (2 at 2.47, 2 at 2.51 and 2 at 2.54 Å) [IrSe₆ octahedron, angles 79 to 103°]", "Se1": "2 Ir at 2.54 Å and 2 In at 2.65 and 2.81 Å", "Se2": "2 Ir at 2.47 and 2.51 Å and 1 In at 2.59 Å"}, "shortest_distances_of_other_pairs_Å": {"In–In": 3.67, "Ir–Ir": 3.83}, "lowest_mixture_of_other_formulas": [{"formula": "In2Se3", "space_group": "P6_1", "share_of_atoms": 0.5, "formation_energy_eV_per_atom": -0.692, "structure_is_from": "the Materials Project"}, {"formula": "IrSe2", "space_group": "Pnma", "share_of_atoms": 0.45, "formation_energy_eV_per_atom": -0.416, "structure_is_from": "the Materials Project"}, {"formula": "Ir", "share_of_atoms": 0.05}], "energy_above_that_mixture_meV_per_atom": 39}, "structure": {"cell": {"a": 6.688, "b": 11.527, "c": 6.547, "beta": 113.22}, "sites": [["In", "4i", 0.137, 0, 0.3041], ["Ir", "4g", 0, 0.331, 0], ["Se", "4i", 0.2828, 0, 0.7694], ["Se", "8j", 0.2136, 0.303, 0.7634]], "relaxed_in": "r²SCAN", "before_relaxation": {"source": "a calculated one from the Alexandria database", "space_group": "C2/m", "cell": {"a": 6.757, "b": 11.654, "c": 6.584, "beta": 113.57}, "sites": [["In", "4i", 0.1367, 0, 0.3013], ["Ir", "4g", 0, 0.3312, 0], ["Se", "4i", 0.2842, 0, 0.7711], ["Se", "8j", 0.2113, 0.3021, 0.7635]]}}, "notes_on_the_results": {"notes": ["With a gap as narrow as this crystal's, r²SCAN can put the wrong valley lowest, as it does in Ge.", "Through its 4 Se, In shares an edge with 1 In, and corners with 8 Ir. Through its 6 Se, Ir shares edges with 3 Ir, and corners with 8 In.", "The formation energy is relative to tetragonal In, fcc Ir and trigonal Se.", "No moments survive from a start with parallel spins.", "The band gap is indirect, from the zone-boundary point k = (0, 1, 0) to a point near k = (0.39, 0, −0.37). The least direct gap lies at the zone-boundary point k = (0, 1, 0.5). Here k is in the reciprocal axes of the conventional cell.", "At its size, the gap in r²SCAN is typically 20 to 40% too narrow, by our tests, and can be under half the real one."]}, "run_times": {"relaxation_and_ground_state": ["The learned potential PET-MAD, first guess at the structure, which DFT may not use (10 atoms): 12 s on 4 vCPUs (AMD EPYC).", "r²SCAN single point, 4 runs (10 atoms): from 11 s (60 k-points) to 21 s (180 k-points) on 4 vCPUs (AMD EPYC), summing to 67 s.", "r²SCAN relaxation (10 atoms, 100 k-points, 7 steps): 14 s on 16 vCPUs (AMD EPYC).", "r²SCAN single point with band energies (10 atoms, 5×5×5 k-mesh, bands at 151 k-points): 15 s on 16 vCPUs (AMD EPYC).", "r²SCAN single point with band energies, 2 runs (10 atoms, 5×5×5 k-mesh): 21 s (bands at 17 k-points) and 26 s (bands at 36 k-points) on 4 vCPUs (AMD EPYC).", "r²SCAN+SOC single point with band energies (10 atoms, 60 k-points, bands at 13 k-points): 17 s on 16 vCPUs (AMD EPYC).", "Together these used 21 vCPU-minutes."]}}